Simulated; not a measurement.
{"series": "W on Ba's site in different crystals", "what_changes": "the host, in order of its band gap", "about": "These values are gathered from the members' own records, and the series may have further members that aren't given here. A pair of members is compared in the methods that have both. The methods disagree on it if two put it in opposite orders, each by more than any stated margin, and it's otherwise too close to tell if one is within that margin. Signs are counted likewise. A percentage is null where the mean size is within the margin. Agreement between methods doesn't show that they're right.", "quantities": [{"quantity": "formation energy from the elements at 0 K, with the Fermi level in mid-gap, in eV", "methods_and_checks": ["The guest comes from its element at 0 K, and any atom that it replaces returns to its own, so no compound limits their chemical potentials. The Fermi level is in the middle of HSE06's gap, and each method has its own lowest charge there. The elements have r²SCAN's structures and magnetic orders in each method, but for weak moments and moves worth under 0.05 eV, and any change that r²SCAN found in a larger supercell is added in each. Unless it's noted otherwise, the r²SCAN and rev-vdW-DF2 values are VASP's, shifted by our DFT code's difference from it on single points in r²SCAN. The HSE06 value comes from the same code and supercells as its levels, with no dispersion forces. The rev-vdW-DF2 value comes from single points in VASP on r²SCAN's structures and spins, at each charge within 0.5 eV of the lowest in r²SCAN. HSE06's and rev-vdW-DF2's formation energies haven't been checked against measurements."], "members": [{"member": "BaTiO3 (P4mm)", "note": "The shift of VASP's values is 0.49 eV downwards. The host is probably unstable at 0 K.", "r²SCAN": 2.59, "rev-vdW-DF2": 2.89}, {"member": "BaTiO3 (R3m)", "note": "The shift of VASP's values is 0.54 eV downwards.", "r²SCAN": 3.03, "rev-vdW-DF2": 3.43}], "agreement": {"margin": 0.1, "rev-vdW-DF2 against r²SCAN": {"on_each_member's_sign": {"agree": 2, "disagree": 0}, "on_each_pair's_order": {"agree": 1, "disagree": 0}, "mean_difference": 0.35, "mean_absolute_difference_as_percent_of_the_mean_size": 12.5, "mean_absolute_difference_in_changes_between_members_as_percent_of_their_mean_size": 22.7}}}]}